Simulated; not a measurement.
{"material": "amorphous HfSiO₄ on InAs", "family": "amorphous insulators on silicon, germanium and other cubic channels", "design": {"channel": "InAs", "host": "Si", "guest": "Hf", "share": 0.5, "nitrogen": 0}, "what": "one cell of amorphous HfSiO₄", "formula": "Hf18O72Si18", "method": "Quenched from the melt with the learned potential PET-MAD, which also gave the vibrations, and relaxed with its cell in r²SCAN (our DFT code). The gap with vibrations is from one snapshot, so its difference from the gap at rest is noisy. A gap is at Γ. It passes over one filled level for every 20 anions, and up to as many empty ones that are spread over fewer than ten atoms. The optical permittivity is from r²SCAN in VASP.", "check_against_measurements": {"summary": "This method failed its check, against internal photoemission from one group on 12 channels and photoemission from seven groups on silicon. Between channels, a change in the insulator's conduction edge over the channel's valence edge was 0.68 eV off (root mean square), where 0.5 was allowed and predicting no change gives 0.70. A change of insulator was 0.69 eV off for electrons, against 0.64, and 0.87 for holes, against 0.92. Without silica, both were about twice as far off as predicting no change. Against internal photoemission, the conduction edges of insulators other than silica lay 0.5 eV too low on silicon, on average, and 0.5 eV too high on germanium. Barriers for holes were 0.7 eV too high on average, and Al₂O₃'s and HfO₂'s on silicon 0.9 to 2.3 eV too high. Nine of the alloy channels weren't compared, SiGe among them. The channel's gap, which the barrier for electrons subtracts, is unchecked, as are the density, the permittivity and the bonds.", "properties": {}}, "caveats": ["By our own rule, a cell is partly crystallised if its cations' strongest Bragg peak is over half a perfect crystal's. Glassy ones have 0.15 to 0.4 of it, and some lie between.", "The hybrid's gaps of these glasses can miss those of real films by about 2 eV either way. Silica's is 9.9 eV against a measured 8.9 (Afanas'ev and Stesmans, 2000)."], "quench_ps": 13.8, "partly_crystallised": false, "density_g_cm3": 5.406, "optical_permittivity_zz": 3.015, "gap_ev": {"r2scan": 5.125, "hse06": 6.251, "dielectric_dependent_pbe0": 7.815, "dielectric_dependent_pbe0_with_vibrations": 7.986}, "cations": {"Hf": {"anions_around": 5.944, "median_bond_angstrom": 2.087}, "Si": {"anions_around": 4.0, "median_bond_angstrom": 1.622}}, "largest_force_left_ev_angstrom": 0.033, "structure_from_learned_potential": {"lattice_angstrom": [[11.573, 0.0, 0.0], [0.0, 11.573, 0.0], [0.0, 0.0, 11.573]], "sites_fractional": [["Si", 0.6299, 0.6557, 0.2128], ["Hf", 0.8896, 0.6037, 0.1482], ["Si", 0.8905, 0.4114, 0.3943], ["O", 0.3202, 0.7864, 0.4408], ["Hf", 0.976, 0.0246, 0.6735], ["O", 0.6326, 0.5164, 0.2176], ["Hf", 0.6703, 0.639, 0.68], ["O", 0.7465, 0.1012, 0.5188], ["O", 0.7158, 0.5563, 0.8199], ["O", 0.1907, 0.8932, 0.8958], ["O", 0.5584, 0.764, 0.706], ["Si", 0.5539, 0.8805, 0.6291], ["O", 0.5282, 0.1888, 0.7716], ["O", 0.9483, 0.0321, 0.2678], ["O", 0.7263, 0.2118, 0.2773], ["O", 0.0589, 0.3559, 0.7236], ["O", 0.2744, 0.1444, 0.1534], ["O", 0.6093, 0.9872, 0.7064], ["Hf", 0.2111, 0.2419, 0.0161], ["Si", 0.2796, 0.6553, 0.4238], ["Hf", 0.3143, 0.2685, 0.2707], ["Hf", 0.971, 0.0747, 0.9954], ["O", 0.8639, 0.2077, 0.002], ["O", 0.1437, 0.0233, 0.7142], ["Si", 0.7382, 0.2319, 0.9513], ["O", 0.8091, 0.7694, 0.7746], ["O", 0.504, 0.0934, 0.0275], ["Hf", 0.8075, 0.8665, 0.9174], ["Si", 0.3447, 0.4335, 0.5233], ["O", 0.6234, 0.8588, 0.5117], ["O", 0.5868, 0.6966, 0.0821], ["O", 0.626, 0.8996, 0.1637], ["O", 0.4206, 0.915, 0.5995], ["O", 0.5526, 0.7211, 0.3084], ["O", 0.7627, 0.7082, 0.2338], ["Si", 0.6402, 0.3995, 0.517], ["O", 0.8075, 0.5109, 0.0308], ["Si", 0.0622, 0.434, 0.8457], ["O", 0.398, 0.284, 0.9756], ["Si", 0.568, 0.8341, 0.0549], ["Si", 0.2164, 0.0145, 0.832], ["O", 0.9186, 0.8801, 0.6103], ["O", 0.2447, 0.0013, 0.4934], ["O", 0.067, 0.1823, 0.1032], ["O", 0.5485, 0.3562, 0.4168], ["Si", 0.5005, 0.2271, 0.0585], ["Si", 0.1583, 0.1096, 0.4895], ["O", 0.3109, 0.7025, 0.8136], ["O", 0.1899, 0.2126, 0.5774], ["O", 0.3134, 0.3648, 0.4079], ["O", 0.2889, 0.5875, 0.9924], ["Si", 0.3547, 0.9176, 0.4752], ["O", 0.6092, 0.5214, 0.5745], ["O", 0.1731, 0.9092, 0.2687], ["O", 0.9368, 0.9733, 0.853], ["O", 0.671, 0.3092, 0.6166], ["O", 0.7546, 0.9542, 0.3309], ["O", 0.1843, 0.1659, 0.3595], ["O", 0.6305, 0.8862, 0.9359], ["O", 0.3984, 0.4895, 0.8183], ["O", 0.0243, 0.0775, 0.5077], ["Hf", 0.8349, 0.1243, 0.3753], ["O", 0.8985, 0.4884, 0.2783], ["O", 0.7478, 0.4133, 0.4203], ["Hf", 0.5922, 0.8844, 0.3457], ["Si", 0.2926, 0.5706, 0.8499], ["Hf", 0.0706, 0.5505, 0.5962], ["O", 0.8338, 0.9834, 0.0573], ["O", 0.1606, 0.5313, 0.8052], ["O", 0.0492, 0.5613, 0.1085], ["O", 0.924, 0.2765, 0.3872], ["O", 0.6963, 0.1197, 0.8771], ["O", 0.4232, 0.3638, 0.6138], ["Hf", 0.2917, 0.7823, 0.9646], ["Si", 0.7999, 0.4768, 0.896], ["Hf", 0.2076, 0.5534, 0.1433], ["O", 0.1507, 0.112, 0.9155], ["O", 0.2427, 0.3759, 0.1604], ["O", 0.267, 0.613, 0.291], ["O", 0.0645, 0.947, 0.0899], ["O", 0.9596, 0.4719, 0.5013], ["O", 0.9844, 0.7751, 0.2197], ["O", 0.8684, 0.1488, 0.7117], ["O", 0.4334, 0.8551, 0.0206], ["O", 0.9349, 0.4862, 0.8491], ["O", 0.1884, 0.7474, 0.1051], ["Hf", 0.7035, 0.1517, 0.6744], ["Hf", 0.1148, 0.067, 0.2273], ["Hf", 0.5265, 0.0375, 0.8653], ["Si", 0.1818, 0.3111, 0.6711], ["O", 0.1135, 0.3702, 0.9552], ["O", 0.2631, 0.2801, 0.7796], ["O", 0.2178, 0.4321, 0.6], ["O", 0.1543, 0.6382, 0.4848], ["O", 0.4436, 0.9656, 0.3772], ["O", 0.8515, 0.7598, 0.0374], ["Hf", 0.6336, 0.3513, 0.2699], ["Hf", 0.4272, 0.3244, 0.7809], ["O", 0.6344, 0.275, 0.045], ["O", 0.7501, 0.3468, 0.8712], ["Hf", 0.8373, 0.8824, 0.1973], ["O", 0.3558, 0.0299, 0.8313], ["Si", 0.8881, 0.7541, 0.6573], ["Si", 0.1029, 0.836, 0.1731], ["O", 0.0027, 0.6779, 0.6805], ["O", 0.4789, 0.2717, 0.1955], ["O", 0.8016, 0.6776, 0.579], ["O", 0.3669, 0.5677, 0.4948]]}, "structure_after_r2scan": {"lattice_angstrom": [[11.425, -0.181, -0.366], [-0.181, 11.407, 0.082], [-0.366, 0.082, 11.493]], "sites_fractional": [["Si", 0.6227, 0.6555, 0.2212], ["Hf", 0.8752, 0.5934, 0.1388], ["Si", 0.8864, 0.4052, 0.3882], ["O", 0.3464, 0.8015, 0.4414], ["Hf", 0.958, 0.0229, 0.6711], ["O", 0.6088, 0.5162, 0.2293], ["Hf", 0.6582, 0.6338, 0.6659], ["O", 0.8127, 0.1013, 0.5772], ["O", 0.6995, 0.5359, 0.805], ["O", 0.184, 0.8925, 0.8876], ["O", 0.5552, 0.7655, 0.6951], ["Si", 0.5655, 0.8928, 0.6335], ["O", 0.5341, 0.1928, 0.7842], ["O", 0.9458, 0.0373, 0.2628], ["O", 0.7308, 0.1975, 0.3051], ["O", 0.0515, 0.3654, 0.7064], ["O", 0.2769, 0.1508, 0.1558], ["O", 0.6309, 0.9922, 0.7217], ["Hf", 0.2098, 0.2487, 0.0128], ["Si", 0.2929, 0.6709, 0.428], ["Hf", 0.3308, 0.2729, 0.2778], ["Hf", 0.958, 0.0783, 0.966], ["O", 0.8605, 0.2026, 0.0352], ["O", 0.1323, 0.0273, 0.7041], ["Si", 0.7385, 0.2297, 0.9725], ["O", 0.7963, 0.7515, 0.7536], ["O", 0.5071, 0.0923, 0.0305], ["Hf", 0.8015, 0.8403, 0.9056], ["Si", 0.3464, 0.4421, 0.5262], ["O", 0.6308, 0.8806, 0.5161], ["O", 0.5709, 0.6958, 0.0885], ["O", 0.6375, 0.9021, 0.165], ["O", 0.4359, 0.944, 0.6035], ["O", 0.5585, 0.7315, 0.3152], ["O", 0.7631, 0.7007, 0.2273], ["Si", 0.6364, 0.3821, 0.5161], ["O", 0.8001, 0.4857, 0.0202], ["Si", 0.0574, 0.4408, 0.8313], ["O", 0.3995, 0.2842, 0.9757], ["Si", 0.5651, 0.8345, 0.057], ["Si", 0.2091, 0.0179, 0.8252], ["O", 0.9124, 0.874, 0.5974], ["O", 0.2482, 0.0071, 0.4956], ["O", 0.0666, 0.1836, 0.0856], ["O", 0.5508, 0.3334, 0.4069], ["Si", 0.5019, 0.2267, 0.0633], ["Si", 0.1573, 0.1115, 0.4852], ["O", 0.3209, 0.7099, 0.8211], ["O", 0.1826, 0.2196, 0.5723], ["O", 0.3121, 0.3799, 0.4057], ["O", 0.2771, 0.5893, 0.9946], ["Si", 0.3655, 0.9384, 0.4759], ["O", 0.5992, 0.5048, 0.5652], ["O", 0.1704, 0.9112, 0.264], ["O", 0.9299, 0.9403, 0.8387], ["O", 0.673, 0.2915, 0.6183], ["O", 0.7626, 0.9545, 0.3483], ["O", 0.1865, 0.1697, 0.3563], ["O", 0.6231, 0.8746, 0.9349], ["O", 0.3958, 0.4912, 0.8263], ["O", 0.0225, 0.0701, 0.4966], ["Hf", 0.8561, 0.115, 0.3981], ["O", 0.8406, 0.4449, 0.2559], ["O", 0.7529, 0.4049, 0.4379], ["Hf", 0.5921, 0.8988, 0.3486], ["Si", 0.2934, 0.5753, 0.8533], ["Hf", 0.0775, 0.5631, 0.5811], ["O", 0.8391, 0.9603, 0.0422], ["O", 0.1579, 0.5415, 0.7934], ["O", 0.0402, 0.547, 0.1526], ["O", 0.9382, 0.2767, 0.4022], ["O", 0.6971, 0.1116, 0.9012], ["O", 0.422, 0.3638, 0.6187], ["Hf", 0.2845, 0.7854, 0.9682], ["Si", 0.7941, 0.4643, 0.8828], ["Hf", 0.2054, 0.5552, 0.1521], ["O", 0.1493, 0.1147, 0.9073], ["O", 0.2542, 0.3805, 0.1607], ["O", 0.2768, 0.6237, 0.2956], ["O", 0.0661, 0.9545, 0.0759], ["O", 0.972, 0.4972, 0.4606], ["O", 0.9736, 0.7817, 0.2053], ["O", 0.8973, 0.1472, 0.7899], ["O", 0.4286, 0.8663, 0.0301], ["O", 0.9268, 0.485, 0.8369], ["O", 0.1752, 0.7452, 0.1007], ["Hf", 0.7258, 0.1617, 0.7185], ["Hf", 0.1168, 0.0725, 0.2154], ["Hf", 0.5232, 0.0348, 0.8696], ["Si", 0.1762, 0.3182, 0.6646], ["O", 0.1122, 0.3798, 0.9457], ["O", 0.2572, 0.2855, 0.7791], ["O", 0.2183, 0.4406, 0.5952], ["O", 0.1675, 0.665, 0.4868], ["O", 0.4493, 0.9923, 0.3769], ["O", 0.8513, 0.7172, 0.0077], ["Hf", 0.6558, 0.3486, 0.2701], ["Hf", 0.4265, 0.3252, 0.7879], ["O", 0.6383, 0.2822, 0.0545], ["O", 0.7518, 0.3242, 0.8629], ["Hf", 0.8333, 0.894, 0.2039], ["O", 0.3506, 0.0352, 0.8266], ["Si", 0.8763, 0.7454, 0.639], ["Si", 0.0957, 0.8402, 0.1622], ["O", 0.9923, 0.6706, 0.6678], ["O", 0.488, 0.2678, 0.1976], ["O", 0.7831, 0.6689, 0.5574], ["O", 0.3755, 0.5799, 0.5066]]}, "run_times": ["r²SCAN and HSE06 on the channel's crystal in our DFT code (8 atoms): 52 s on 16 vCPUs (AMD EPYC).", "melt, quench and vibrations of the glass with PET-MAD, 6 runs (108 atoms): 848 to 2,033 s each on 4 vCPUs (AMD EPYC, Intel Xeon).", "r²SCAN relaxation of the glass in our DFT code, 6 runs (108 atoms): 125 to 521 s each on 16 vCPUs (AMD EPYC, Intel Xeon).", "levels of the glass in our DFT code, once with HSE06 and twice with dielectric-dependent PBE0, 6 runs (108 atoms): 339 to 556 s each on 16 vCPUs (AMD EPYC).", "melt and quench of the insulator on the channel with PET-MAD, 10 runs (262 atoms): 692 to 3,668 s each on 16 vCPUs (AMD EPYC, Intel Xeon).", "r²SCAN relaxation of the stack in our DFT code, 10 runs (262 atoms): 321 to 1,070 s each on 16 vCPUs (AMD EPYC, Intel Xeon)."]}